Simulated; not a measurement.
{"formula": "PrH2", "space_group": "Fm-3m", "property": "relaxed structure and ground state", "method": {"name": "vdW-DF-cx", "program": "VASP 6.6.1", "in_general": "The crystal is relaxed with density functional theory in VASP, a plane-wave PAW code, using vdW-DF-cx, a nonlocal van der Waals functional, with spin. DFT starts from a learned potential's guess (PET-MAD or PET-OMat) where that lies near the starting structure, and from the starting structure too where the guess goes far. A few collinear magnetic orders are tried wherever a moment survives, and the relaxation keeps the starting symmetry unless such an order lowers it. All this is at 0 K, for perfectly ordered crystals, without zero-point energy, spin–orbit coupling or a Hubbard U. VASP gives the energies, forces and stresses, and our own optimiser moves the atoms and the cell, with the stress corrected for the finite cutoff.", "caveats": ["Holding 4f in the core can leave false steps in formation energy against La and Lu, which keep it in the valence. We haven't measured them in vdW-DF-cx. A frozen 4f shell overstates the lanthanides' contraction. In our r²SCAN tests against measured cells, insulators' volumes were typically 2% too large with Pr or Nd and 1 to 2% too small with Dy to Tm, against 0.5% too large with Y, La or Lu.", "Our PAW files hold the 4f electrons of Pr in the core, as those of a trivalent ion, so its 4f moments and levels are left out unless a method treats that shell by name."]}, "notes": ["Pr is calculated as trivalent, with its 4f electrons held in the core, so their moment and levels are left out.", "Holding 4f in the core can leave false steps in formation energy against La and Lu, which keep it in the valence. We haven't measured them in vdW-DF-cx. A frozen 4f shell overstates the lanthanides' contraction. In our r²SCAN tests against measured cells, insulators' volumes were typically 2% too large with Pr or Nd and 1 to 2% too small with Dy to Tm, against 0.5% too large with Y, La or Lu."], "values": {"volume_Å3_per_atom": 13.95, "density_g_per_cm3": 5.67, "formation_energy_eV_per_atom": -0.65, "band_gap_eV": 0.0, "magnetic_order_without_4f_moments": "none"}, "structure": {"cell": {"a": 5.511}, "sites": [["Pr", "4a", 0, 0, 0], ["H", "8c", 0.25, 0.25, 0.25]], "relaxed_in": "vdW-DF-cx", "starting_structure": "a measured one, of the deuterated compound, from the Crystallography Open Database", "before_relaxation": {"space_group": "Fm-3m", "cell": {"a": 5.491}, "sites": [["Pr", "4a", 0, 0, 0], ["H", "8c", 0.25, 0.25, 0.25]]}}, "measured": ["Measured at an unlisted temperature: a = 5.491 Å (Arons and Cable, Solid State Communications 55, 835, 1985; COD 1537670). That crystal had deuterium in place of hydrogen. The relaxed volume is 1.1% larger."], "notes_on_the_results": {"notes": ["Relaxed PrH₂: space group Fm-3m, 3 atoms in the primitive cell, 13.95 Å³ per atom, 5.67 g/cm³", "Neighbours: Pr has 8 H at 2.39 Å and 12 Pr at 3.90 Å [PrH₈ cube]. H has 4 Pr at 2.39 Å.", "Formation energy: −0.650 eV per atom, from double hcp Pr (space group P6_3/mmc) and H₂ molecules.", "Magnetism: no moments. No lower state came from starting with parallel spins. The first, coarse run had moments, which died in the relaxation. Pr's 4f moment is left out, since its 4f electrons are held in the core.", "Band gap (vdW-DF-cx): none, so it is a metal. The density of states at the Fermi level, averaged over about 0.1 eV, is 0.27 per eV per atom."]}, "run_times": {"this_calculation": ["VASP, vdW-DF-cx single point, 3 runs (3 atoms, light settings): from 7 s (8×8×8 k-mesh) to 12 s (8×8×8 k-mesh, spin-polarised) on 16 vCPUs, summing to 27 s.", "The learned potential PET-OMat, finite-difference Hessian to precondition DFT's relaxation, 3 runs (3 atoms): 8 to 11 s each on 4 vCPUs (Intel Xeon), summing to 29 s.", "VASP, vdW-DF-cx relaxation, 3 runs (3 atoms, 3 steps): from 35 s to 43 s (both of those: 8×8×8 k-mesh, spin-polarised) on 16 vCPUs (AMD EPYC), summing to 1.9 min.", "VASP, vdW-DF-cx single point with band energies (3 atoms, 1,024 k-points, bands at 108 k-points): 22 s on 16 vCPUs (AMD EPYC).", "Together these used 46 vCPU-minutes."]}}